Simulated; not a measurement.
{"material": "amorphous Ho₀.₇Ga₀.₃O₁.₅ on 4H-SiC", "family": "amorphous insulators on GaN and silicon carbide", "design": {"channel": "4H-SiC", "host": "Ho", "guest": "Ga", "share": 0.3, "nitrogen": 0}, "what": "one periodic stack of amorphous Ho₀.₇Ga₀.₃O₁.₅ and 4H-SiC(0001), with two interfaces", "formula": "Ga12Ho28C120H24O72Si120", "method": "Quenched from the melt with the learned potential PET-MAD, and partly relaxed in r²SCAN (our DFT code) with the channel's inner planes held. The barriers use this stack's line-up, HSE06 edges for the channel, and dielectric-dependent PBE0 edges for the vibrating glass. The channel is two mirrored halves, whose backs are capped with hydrogen and face each other across a gap.", "check_against_measurements": {"summary": "Barriers for holes were compared with 18 photoemission values from three groups, mostly of simple oxides on GaN. A change of insulator within one group's values was 0.63 eV off, against 1.03 eV for predicting no change, but among the metal oxides alone it was hardly better than predicting no change. Barriers for electrons failed the same check (1.6 eV off, no better than no change), and oxynitrides, the interface's own dipole and the other properties are unchecked.", "properties": {"barrier for holes": {"bar": "missed, with an error in a change of 0.63 eV, where 0.5 was allowed and predicting no change gives 1.03", "least_change_taken_as_resolved": "0.65 eV"}}, "failed": {"barrier for electrons": "an error in a change of 1.63 eV, against a bar of 0.50 and 1.60 for predicting no change"}}, "known_limit": "Against 12 measured cases on GaN and SiC, ten of this method's conduction edges were within about 0.8 eV, as often high as low. MgO's was about 3 eV too low, and that of an oxide of Al and Ti 1.5 eV too high. So a change in the barrier for electrons between insulators was no better than predicting none. Where our DFT code holds a lanthanide's 4f shell in the core, it uses pslibrary's PAW files with an added f projector. That projector was set by agreement with VASP, so a repeat in VASP isn't wholly independent.", "caveats": ["The learned potential treated Ho as Y. DFT has Ho with its 4f shell in the core, so the edges leave out any 4f levels.", "By our own rule, a cell is partly crystallised if its cations' strongest Bragg peak is over half a perfect crystal's. Glassy ones have 0.15 to 0.4 of it, and some lie between.", "The hybrid's gaps of these glasses can miss those of real films by about 2 eV either way. Silica's is 9.9 eV against a measured 8.9 (Afanas'ev and Stesmans, 2000), and MgO's barriers on GaN are 2.3 eV for holes and 0.1 for electrons, against a measured 1.2 and 2.8 (Supardan and colleagues, 2019)."], "quench_ps": 13.8, "partly_crystallised": false, "strongest_bragg_peak_of_the_cations": 0.454, "barriers_ev": {"electrons": -0.014, "holes": 2.246}, "r2scan_gap_at_one_k_point_ev": 1.946, "largest_force_left_ev_angstrom": 0.074, "structure_from_learned_potential": {"lattice_angstrom": [[9.228, 5.328, 0.0], [-9.228, 5.328, 0.0], [0.0, 0.0, 44.972]], "sites_fractional": [["Si", 0.003, 0.5027, 0.6089], ["Si", 0.1649, 0.8371, 0.6109], ["Si", 0.9977, 0.0029, 0.6105], ["Si", 0.164, 0.3304, 0.6092], ["Si", 0.3356, 0.6754, 0.6097], ["Si", 0.3338, 0.1715, 0.6079], ["Si", 0.4998, 0.5048, 0.6095], ["Si", 0.6624, 0.8403, 0.6087], ["Si", 0.4934, 0.005, 0.6098], ["Si", 0.6679, 0.3367, 0.6084], ["Si", 0.8344, 0.6697, 0.6099], ["Si", 0.8275, 0.1669, 0.6097], ["C", 0.1664, 0.6712, 0.5959], ["C", 0.3287, 0.0021, 0.5952], ["C", 0.1643, 0.1662, 0.5953], ["C", 0.3312, 0.5025, 0.5963], ["C", 0.4981, 0.84, 0.5948], ["C", 0.5013, 0.3385, 0.5948], ["C", 0.6667, 0.6717, 0.5962], ["C", 0.8329, 0.0039, 0.5957], ["C", 0.6638, 0.1681, 0.5953], ["C", 0.8356, 0.5035, 0.5956], ["C", 0.999, 0.837, 0.5962], ["C", 0.9975, 0.3329, 0.5958], ["Si", 0.1666, 0.6678, 0.5537], ["Si", 0.3322, 0.9998, 0.5534], ["Si", 0.1659, 0.1661, 0.5533], ["Si", 0.3329, 0.5004, 0.5538], ["Si", 0.4995, 0.8346, 0.5533], ["Si", 0.5003, 0.3343, 0.5531], ["Si", 0.6667, 0.6675, 0.5538], ["Si", 0.8335, 0.0008, 0.5535], ["Si", 0.666, 0.1665, 0.5534], ["Si", 0.8339, 0.5008, 0.5534], ["Si", 0.0001, 0.8343, 0.5539], ["Si", 0.9993, 0.3331, 0.5535], ["C", 0.1667, 0.5, 0.5395], ["C", 0.3333, 0.8333, 0.5395], ["C", 0.1667, 1.0, 0.5395], ["C", 0.3333, 0.3333, 0.5395], ["C", 0.5, 0.6667, 0.5395], ["C", 0.5, 0.1667, 0.5395], ["C", 0.6667, 0.5, 0.5395], ["C", 0.8333, 0.8333, 0.5395], ["C", 0.6667, 1.0, 0.5395], ["C", 0.8333, 0.3333, 0.5395], ["C", 0.0, 0.6667, 0.5395], ["C", 0.0, 0.1667, 0.5395], ["Si", 0.1667, 0.5, 0.4974], ["Si", 0.3333, 0.8333, 0.4974], ["Si", 0.1667, 1.0, 0.4974], ["Si", 0.3333, 0.3333, 0.4974], ["Si", 0.5, 0.6667, 0.4974], ["Si", 0.5, 0.1667, 0.4974], ["Si", 0.6667, 0.5, 0.4974], ["Si", 0.8333, 0.8333, 0.4974], ["Si", 0.6667, 1.0, 0.4974], ["Si", 0.8333, 0.3333, 0.4974], ["Si", 0.0, 0.6667, 0.4974], ["Si", 0.0, 0.1667, 0.4974], ["C", 0.1667, 0.6667, 0.4834], ["C", 0.3333, 0.0, 0.4834], ["C", 0.1667, 0.1667, 0.4834], ["C", 0.3333, 0.5, 0.4834], ["C", 0.5, 0.8333, 0.4834], ["C", 0.5, 0.3333, 0.4834], ["C", 0.6667, 0.6667, 0.4834], ["C", 0.8333, 0.0, 0.4834], ["C", 0.6667, 0.1667, 0.4834], ["C", 0.8333, 0.5, 0.4834], ["C", 0.0, 0.8333, 0.4834], ["C", 0.0, 0.3333, 0.4834], ["Si", 0.1667, 0.6667, 0.4414], ["Si", 0.3333, 0.0, 0.4414], ["Si", 0.1667, 0.1667, 0.4414], ["Si", 0.3333, 0.5, 0.4414], ["Si", 0.5, 0.8333, 0.4414], ["Si", 0.5, 0.3333, 0.4414], ["Si", 0.6667, 0.6667, 0.4414], ["Si", 0.8333, 0.0, 0.4414], ["Si", 0.6667, 0.1667, 0.4414], ["Si", 0.8333, 0.5, 0.4414], ["Si", 0.0, 0.8333, 0.4414], ["Si", 0.0, 0.3333, 0.4414], ["C", 1.0, 0.5, 0.4275], ["C", 0.1667, 0.8333, 0.4275], ["C", 0.0, 0.0, 0.4275], ["C", 0.1667, 0.3333, 0.4275], ["C", 0.3333, 0.6667, 0.4275], ["C", 0.3333, 0.1667, 0.4275], ["C", 0.5, 0.5, 0.4275], ["C", 0.6667, 0.8333, 0.4275], ["C", 0.5, 1.0, 0.4275], ["C", 0.6667, 0.3333, 0.4275], ["C", 0.8333, 0.6667, 0.4275], ["C", 0.8333, 0.1667, 0.4275], ["Si", 1.0, 0.5, 0.3854], ["Si", 0.1667, 0.8333, 0.3854], ["Si", 0.0, 0.0, 0.3854], ["Si", 0.1667, 0.3333, 0.3854], ["Si", 0.3333, 0.6667, 0.3854], ["Si", 0.3333, 0.1667, 0.3854], ["Si", 0.5, 0.5, 0.3854], ["Si", 0.6667, 0.8333, 0.3854], ["Si", 0.5, 1.0, 0.3854], ["Si", 0.6667, 0.3333, 0.3854], ["Si", 0.8333, 0.6667, 0.3854], ["Si", 0.8333, 0.1667, 0.3854], ["C", 0.1667, 0.6667, 0.3714], ["C", 0.3333, 0.0, 0.3714], ["C", 0.1667, 0.1667, 0.3714], ["C", 0.3333, 0.5, 0.3714], ["C", 0.5, 0.8333, 0.3714], ["C", 0.5, 0.3333, 0.3714], ["C", 0.6667, 0.6667, 0.3714], ["C", 0.8333, 0.0, 0.3714], ["C", 0.6667, 0.1667, 0.3714], ["C", 0.8333, 0.5, 0.3714], ["C", 0.0, 0.8333, 0.3714], ["C", 0.0, 0.3333, 0.3714], ["H", 0.1667, 0.6667, 0.3476], ["H", 0.3333, 0.0, 0.3476], ["H", 0.1667, 0.1667, 0.3476], ["H", 0.3333, 0.5, 0.3476], ["H", 0.5, 0.8333, 0.3476], ["H", 0.5, 0.3333, 0.3476], ["H", 0.6667, 0.6667, 0.3476], ["H", 0.8333, 0.0, 0.3476], ["H", 0.6667, 0.1667, 0.3476], ["H", 0.8333, 0.5, 0.3476], ["H", 0.0, 0.8333, 0.3476], ["H", 0.0, 0.3333, 0.3476], ["Si", 0.0005, 0.501, 0.0082], ["Si", 0.1695, 0.8383, 0.9984], ["Si", 0.0024, 0.0053, 0.9985], ["Si", 0.1756, 0.3421, 0.9995], ["Si", 0.3354, 0.6686, 0.9981], ["Si", 0.3329, 0.1709, 0.0007], ["Si", 0.5041, 0.4999, 0.999], ["Si", 0.667, 0.834, 0.9978], ["Si", 0.4983, 0.0025, 0.9998], ["Si", 0.6673, 0.3299, 0.0001], ["Si", 0.8391, 0.6702, 0.9979], ["Si", 0.8316, 0.1666, 0.999], ["C", 0.1686, 0.6695, 0.0133], ["C", 0.3325, 0.0014, 0.0141], ["C", 0.1656, 0.171, 0.0141], ["C", 0.3393, 0.5055, 0.0138], ["C", 0.5007, 0.8347, 0.0128], ["C", 0.5032, 0.3349, 0.0143], ["C", 0.6713, 0.6693, 0.0124], ["C", 0.8332, 0.0009, 0.0128], ["C", 0.6676, 0.1655, 0.0143], ["C", 0.8339, 0.5022, 0.014], ["C", 0.0026, 0.837, 0.0126], ["C", 0.0013, 0.3334, 0.0134], ["Si", 0.1679, 0.6681, 0.0564], ["Si", 0.333, 0.0003, 0.0558], ["Si", 0.1664, 0.1673, 0.0558], ["Si", 0.3352, 0.5011, 0.0556], ["Si", 0.5006, 0.8333, 0.0552], ["Si", 0.5002, 0.3335, 0.0559], ["Si", 0.6676, 0.6676, 0.0551], ["Si", 0.8327, 0.9995, 0.0553], ["Si", 0.6663, 0.1657, 0.0559], ["Si", 0.8325, 0.5007, 0.0567], ["Si", 0.0004, 0.8347, 0.0552], ["Si", 0.0, 0.3321, 0.0565], ["C", 0.1667, 0.5, 0.0699], ["C", 0.3333, 0.8333, 0.0699], ["C", 0.1667, 1.0, 0.0699], ["C", 0.3333, 0.3333, 0.0699], ["C", 0.5, 0.6667, 0.0699], ["C", 0.5, 0.1667, 0.0699], ["C", 0.6667, 0.5, 0.0699], ["C", 0.8333, 0.8333, 0.0699], ["C", 0.6667, 1.0, 0.0699], ["C", 0.8333, 0.3333, 0.0699], ["C", 0.0, 0.6667, 0.0699], ["C", 0.0, 0.1667, 0.0699], ["Si", 0.1667, 0.5, 0.112], ["Si", 0.3333, 0.8333, 0.112], ["Si", 0.1667, 1.0, 0.112], ["Si", 0.3333, 0.3333, 0.112], ["Si", 0.5, 0.6667, 0.112], ["Si", 0.5, 0.1667, 0.112], ["Si", 0.6667, 0.5, 0.112], ["Si", 0.8333, 0.8333, 0.112], ["Si", 0.6667, 1.0, 0.112], ["Si", 0.8333, 0.3333, 0.112], ["Si", 0.0, 0.6667, 0.112], ["Si", 0.0, 0.1667, 0.112], ["C", 0.1667, 0.6667, 0.126], ["C", 0.3333, 0.0, 0.126], ["C", 0.1667, 0.1667, 0.126], ["C", 0.3333, 0.5, 0.126], ["C", 0.5, 0.8333, 0.126], ["C", 0.5, 0.3333, 0.126], ["C", 0.6667, 0.6667, 0.126], ["C", 0.8333, 0.0, 0.126], ["C", 0.6667, 0.1667, 0.126], ["C", 0.8333, 0.5, 0.126], ["C", 0.0, 0.8333, 0.126], ["C", 0.0, 0.3333, 0.126], ["Si", 0.1667, 0.6667, 0.168], ["Si", 0.3333, 0.0, 0.168], ["Si", 0.1667, 0.1667, 0.168], ["Si", 0.3333, 0.5, 0.168], ["Si", 0.5, 0.8333, 0.168], ["Si", 0.5, 0.3333, 0.168], ["Si", 0.6667, 0.6667, 0.168], ["Si", 0.8333, 0.0, 0.168], ["Si", 0.6667, 0.1667, 0.168], ["Si", 0.8333, 0.5, 0.168], ["Si", 0.0, 0.8333, 0.168], ["Si", 0.0, 0.3333, 0.168], ["C", 1.0, 0.5, 0.1818], ["C", 0.1667, 0.8333, 0.1818], ["C", 0.0, 0.0, 0.1818], ["C", 0.1667, 0.3333, 0.1818], ["C", 0.3333, 0.6667, 0.1818], ["C", 0.3333, 0.1667, 0.1818], ["C", 0.5, 0.5, 0.1818], ["C", 0.6667, 0.8333, 0.1818], ["C", 0.5, 1.0, 0.1818], ["C", 0.6667, 0.3333, 0.1818], ["C", 0.8333, 0.6667, 0.1818], ["C", 0.8333, 0.1667, 0.1818], ["Si", 1.0, 0.5, 0.2239], ["Si", 0.1667, 0.8333, 0.2239], ["Si", 0.0, 0.0, 0.2239], ["Si", 0.1667, 0.3333, 0.2239], ["Si", 0.3333, 0.6667, 0.2239], ["Si", 0.3333, 0.1667, 0.2239], ["Si", 0.5, 0.5, 0.2239], ["Si", 0.6667, 0.8333, 0.2239], ["Si", 0.5, 1.0, 0.2239], ["Si", 0.6667, 0.3333, 0.2239], ["Si", 0.8333, 0.6667, 0.2239], ["Si", 0.8333, 0.1667, 0.2239], ["C", 0.1667, 0.6667, 0.238], ["C", 0.3333, 0.0, 0.238], ["C", 0.1667, 0.1667, 0.238], ["C", 0.3333, 0.5, 0.238], ["C", 0.5, 0.8333, 0.238], ["C", 0.5, 0.3333, 0.238], ["C", 0.6667, 0.6667, 0.238], ["C", 0.8333, 0.0, 0.238], ["C", 0.6667, 0.1667, 0.238], ["C", 0.8333, 0.5, 0.238], ["C", 0.0, 0.8333, 0.238], ["C", 0.0, 0.3333, 0.238], ["H", 0.1667, 0.6667, 0.2618], ["H", 0.3333, 0.0, 0.2618], ["H", 0.1667, 0.1667, 0.2618], ["H", 0.3333, 0.5, 0.2618], ["H", 0.5, 0.8333, 0.2618], ["H", 0.5, 0.3333, 0.2618], ["H", 0.6667, 0.6667, 0.2618], ["H", 0.8333, 0.0, 0.2618], ["H", 0.6667, 0.1667, 0.2618], ["H", 0.8333, 0.5, 0.2618], ["H", 0.0, 0.8333, 0.2618], ["H", 0.0, 0.3333, 0.2618], ["Ho", 0.0776, 0.6734, 0.9248], ["Ho", 0.244, 0.7861, 0.7408], ["O", 0.6685, 0.3391, 0.6449], ["O", 0.1093, 0.856, 0.7107], ["Ho", 0.8576, 0.834, 0.9287], ["O", 0.5027, 0.5005, 0.6463], ["O", 0.4953, 0.2902, 0.6999], ["O", 0.813, 0.9976, 0.8209], ["Ho", 0.6481, 0.0034, 0.9315], ["Ho", 0.5772, 0.962, 0.681], ["Ho", 0.0562, 0.9924, 0.7395], ["O", 0.1877, 0.1589, 0.7015], ["Ho", 0.8292, 0.4547, 0.8586], ["Ga", 0.0718, 0.9309, 0.8698], ["Ho", 0.6955, 0.4339, 0.7252], ["O", 0.641, 0.6907, 0.8159], ["O", 0.6119, 0.7989, 0.7051], ["O", 0.8698, 0.5258, 0.9052], ["Ho", 0.7834, 0.8079, 0.6745], ["O", 0.4598, 0.8947, 0.8409], ["O", 0.0457, 0.0347, 0.7895], ["O", 0.6647, 0.834, 0.9605], ["O", 0.5754, 0.568, 0.7518], ["O", 0.4597, 0.2632, 0.9094], ["Ga", 0.2379, 0.4238, 0.8016], ["O", 0.1425, 0.127, 0.8664], ["O", 0.0987, 0.8784, 0.9073], ["O", 0.2523, 0.6898, 0.895], ["O", 0.6176, 0.4678, 0.8553], ["O", 0.4949, 0.01, 0.9636], ["O", 0.684, 0.3307, 0.965], ["O", 0.4824, 0.0139, 0.9025], ["Ho", 0.9102, 0.1296, 0.8635], ["O", 0.1554, 0.314, 0.6456], ["O", 0.4052, 0.957, 0.7106], ["O", 0.9207, 0.7501, 0.7664], ["O", 0.8145, 0.1638, 0.647], ["O", 0.5106, 0.4993, 0.9628], ["O", 0.181, 0.3613, 0.9637], ["Ho", 0.2657, 0.0883, 0.8033], ["O", 0.8493, 0.4353, 0.6954], ["Ho", 0.03, 0.4075, 0.7394], ["Ga", 0.4798, 0.6608, 0.7306], ["Ga", 0.5843, 0.1047, 0.8317], ["O", 0.3455, 0.337, 0.8124], ["O", 0.7552, 0.8843, 0.7605], ["O", 0.1495, 0.6057, 0.7081], ["Ho", 0.2356, 0.5104, 0.6743], ["O", 0.4773, 0.0137, 0.6458], ["O", 0.0112, 0.4981, 0.646], ["Ho", 0.0244, 0.2095, 0.9346], ["Ho", 0.6549, 0.4454, 0.9305], ["O", 0.2197, 0.4033, 0.7614], ["O", 0.4329, 0.7597, 0.7567], ["Ho", 0.3391, 0.0461, 0.9329], ["O", 0.2778, 0.1041, 0.753], ["O", 0.9348, 0.1794, 0.757], ["O", 0.8989, 0.005, 0.7041], ["Ho", 0.886, 0.8273, 0.8143], ["Ho", 0.5669, 0.8369, 0.7983], ["Ga", 0.5121, 0.3456, 0.6612], ["Ho", 0.3908, 0.2956, 0.8682], ["O", 0.3861, 0.4978, 0.8833], ["O", 0.1116, 0.6215, 0.776], ["O", 0.3186, 0.6022, 0.8207], ["O", 0.8688, 0.8329, 0.8651], ["O", 0.3212, 0.923, 0.7835], ["O", 0.8439, 0.6744, 0.6464], ["Ho", 0.1877, 0.4938, 0.8656], ["O", 0.1206, 0.8857, 0.8326], ["O", 0.7514, 0.2145, 0.8534], ["O", 0.1752, 0.8354, 0.9621], ["O", 0.3709, 0.503, 0.7077], ["O", 0.6575, 0.8561, 0.6447], ["O", 0.3449, 0.1866, 0.6443], ["Ho", 0.6212, 0.6714, 0.8675], ["O", 0.8357, 0.1691, 0.9623], ["O", 0.664, 0.643, 0.9134], ["O", 0.9898, 0.0046, 0.6478], ["Ga", 0.9499, 0.1403, 0.7961], ["O", 0.5448, 0.3137, 0.7637], ["Ho", 1.0, 0.6641, 0.6808], ["O", 0.7998, 0.666, 0.7096], ["Ga", 0.7901, 0.035, 0.7339], ["O", 0.467, 0.1852, 0.8315], ["O", 0.8238, 0.5658, 0.8136], ["O", 0.8496, 0.0274, 0.9086], ["Ga", 0.7577, 0.7254, 0.7455], ["O", 0.3444, 0.6887, 0.6454], ["Ga", 0.8806, 0.3295, 0.6689], ["Ho", 0.2857, 0.0237, 0.6811], ["O", 0.0158, 0.3054, 0.693], ["O", 0.3251, 0.1759, 0.9654], ["Ga", 0.9254, 0.581, 0.7805], ["O", 0.6221, 0.0685, 0.7927], ["O", 0.6864, 0.1133, 0.7197], ["O", 0.0579, 0.2986, 0.8212], ["O", 0.5554, 0.8045, 0.898], ["Ga", 0.4246, 0.8498, 0.8818], ["Ho", 0.5813, 0.4563, 0.8047], ["Ho", 0.4448, 0.6105, 0.9305], ["O", 0.3275, 0.6694, 0.9621], ["Ga", 0.048, 0.1591, 0.6766], ["O", 0.0542, 0.5753, 0.8465], ["Ho", 0.354, 0.3245, 0.7362], ["Ho", 0.2172, 0.7455, 0.8185], ["O", 0.0321, 0.3211, 0.8926], ["Ho", 0.5135, 0.098, 0.7546], ["O", 0.9977, 0.0103, 0.9618], ["O", 0.1607, 0.8395, 0.6476], ["O", 0.8448, 0.4246, 0.7565], ["O", 0.8518, 0.6661, 0.9614]]}, "structure_after_r2scan": {"lattice_angstrom": [[9.228, 5.328, 0.0], [-9.228, 5.328, 0.0], [0.0, 0.0, 44.972]], "sites_fractional": [["Si", 0.0035, 0.4994, 0.6091], ["Si", 0.1641, 0.8333, 0.6111], ["Si", 0.9974, 0.9997, 0.6105], ["Si", 0.1638, 0.3272, 0.6094], ["Si", 0.3358, 0.6727, 0.6104], ["Si", 0.333, 0.1678, 0.6084], ["Si", 0.4987, 0.5011, 0.6101], ["Si", 0.663, 0.8371, 0.6093], ["Si", 0.4938, 0.0019, 0.6105], ["Si", 0.6668, 0.334, 0.6087], ["Si", 0.8347, 0.6661, 0.6102], ["Si", 0.8272, 0.1639, 0.6097], ["C", 0.1668, 0.6684, 0.5962], ["C", 0.3289, 0.9992, 0.5957], ["C", 0.1645, 0.1636, 0.5955], ["C", 0.3308, 0.5001, 0.5967], ["C", 0.4986, 0.8373, 0.5954], ["C", 0.4999, 0.3354, 0.5951], ["C", 0.6664, 0.6683, 0.5968], ["C", 0.8326, 0.001, 0.5958], ["C", 0.6633, 0.1657, 0.5956], ["C", 0.8356, 0.5004, 0.5959], ["C", 0.9987, 0.8341, 0.5963], ["C", 0.9976, 0.3301, 0.5959], ["Si", 0.1668, 0.6673, 0.5538], ["Si", 0.3323, 0.9993, 0.5536], ["Si", 0.1659, 0.1655, 0.5534], ["Si", 0.3329, 0.5, 0.554], ["Si", 0.4996, 0.8343, 0.5536], ["Si", 0.4999, 0.3338, 0.5533], ["Si", 0.6666, 0.6669, 0.554], ["Si", 0.8334, 0.0003, 0.5537], ["Si", 0.6658, 0.1659, 0.5536], ["Si", 0.834, 0.5003, 0.5536], ["Si", 1.0, 0.8337, 0.554], ["Si", 0.9993, 0.3325, 0.5536], ["C", 0.1667, 0.5, 0.5395], ["C", 0.3333, 0.8333, 0.5395], ["C", 0.1667, 1.0, 0.5395], ["C", 0.3333, 0.3333, 0.5395], ["C", 0.5, 0.6667, 0.5395], ["C", 0.5, 0.1667, 0.5395], ["C", 0.6667, 0.5, 0.5395], ["C", 0.8333, 0.8333, 0.5395], ["C", 0.6667, 1.0, 0.5395], ["C", 0.8333, 0.3333, 0.5395], ["C", 0.0, 0.6667, 0.5395], ["C", 0.0, 0.1667, 0.5395], ["Si", 0.1667, 0.5, 0.4974], ["Si", 0.3333, 0.8333, 0.4974], ["Si", 0.1667, 1.0, 0.4974], ["Si", 0.3333, 0.3333, 0.4974], ["Si", 0.5, 0.6667, 0.4974], ["Si", 0.5, 0.1667, 0.4974], ["Si", 0.6667, 0.5, 0.4974], ["Si", 0.8333, 0.8333, 0.4974], ["Si", 0.6667, 1.0, 0.4974], ["Si", 0.8333, 0.3333, 0.4974], ["Si", 0.0, 0.6667, 0.4974], ["Si", 0.0, 0.1667, 0.4974], ["C", 0.1667, 0.6667, 0.4834], ["C", 0.3333, 0.0, 0.4834], ["C", 0.1667, 0.1667, 0.4834], ["C", 0.3333, 0.5, 0.4834], ["C", 0.5, 0.8333, 0.4834], ["C", 0.5, 0.3333, 0.4834], ["C", 0.6667, 0.6667, 0.4834], ["C", 0.8333, 0.0, 0.4834], ["C", 0.6667, 0.1667, 0.4834], ["C", 0.8333, 0.5, 0.4834], ["C", 0.0, 0.8333, 0.4834], ["C", 0.0, 0.3333, 0.4834], ["Si", 0.1667, 0.6667, 0.4414], ["Si", 0.3333, 0.0, 0.4414], ["Si", 0.1667, 0.1667, 0.4414], ["Si", 0.3333, 0.5, 0.4414], ["Si", 0.5, 0.8333, 0.4414], ["Si", 0.5, 0.3333, 0.4414], ["Si", 0.6667, 0.6667, 0.4414], ["Si", 0.8333, 0.0, 0.4414], ["Si", 0.6667, 0.1667, 0.4414], ["Si", 0.8333, 0.5, 0.4414], ["Si", 0.0, 0.8333, 0.4414], ["Si", 0.0, 0.3333, 0.4414], ["C", 1.0, 0.5, 0.4275], ["C", 0.1667, 0.8333, 0.4275], ["C", 0.0, 0.0, 0.4275], ["C", 0.1667, 0.3333, 0.4275], ["C", 0.3333, 0.6667, 0.4275], ["C", 0.3333, 0.1667, 0.4275], ["C", 0.5, 0.5, 0.4275], ["C", 0.6667, 0.8333, 0.4275], ["C", 0.5, 1.0, 0.4275], ["C", 0.6667, 0.3333, 0.4275], ["C", 0.8333, 0.6667, 0.4275], ["C", 0.8333, 0.1667, 0.4275], ["Si", 1.0, 0.5, 0.3854], ["Si", 0.1667, 0.8333, 0.3854], ["Si", 0.0, 0.0, 0.3854], ["Si", 0.1667, 0.3333, 0.3854], ["Si", 0.3333, 0.6667, 0.3854], ["Si", 0.3333, 0.1667, 0.3854], ["Si", 0.5, 0.5, 0.3854], ["Si", 0.6667, 0.8333, 0.3854], ["Si", 0.5, 1.0, 0.3854], ["Si", 0.6667, 0.3333, 0.3854], ["Si", 0.8333, 0.6667, 0.3854], ["Si", 0.8333, 0.1667, 0.3854], ["C", 0.1667, 0.6667, 0.3714], ["C", 0.3333, 0.0, 0.3714], ["C", 0.1667, 0.1667, 0.3714], ["C", 0.3333, 0.5, 0.3714], ["C", 0.5, 0.8333, 0.3714], ["C", 0.5, 0.3333, 0.3714], ["C", 0.6667, 0.6667, 0.3714], ["C", 0.8333, 0.0, 0.3714], ["C", 0.6667, 0.1667, 0.3714], ["C", 0.8333, 0.5, 0.3714], ["C", 0.0, 0.8333, 0.3714], ["C", 0.0, 0.3333, 0.3714], ["H", 0.1667, 0.6667, 0.3476], ["H", 0.3333, 0.0, 0.3476], ["H", 0.1667, 0.1667, 0.3476], ["H", 0.3333, 0.5, 0.3476], ["H", 0.5, 0.8333, 0.3476], ["H", 0.5, 0.3333, 0.3476], ["H", 0.6667, 0.6667, 0.3476], ["H", 0.8333, 0.0, 0.3476], ["H", 0.6667, 0.1667, 0.3476], ["H", 0.8333, 0.5, 0.3476], ["H", 0.0, 0.8333, 0.3476], ["H", 0.0, 0.3333, 0.3476], ["Si", 0.9998, 0.4981, 0.0082], ["Si", 0.1689, 0.834, 0.9984], ["Si", 0.0019, 0.0008, 0.9985], ["Si", 0.1739, 0.3384, 0.9992], ["Si", 0.3359, 0.665, 0.9976], ["Si", 0.3327, 0.1673, 0.0001], ["Si", 0.504, 0.496, 0.9988], ["Si", 0.6669, 0.83, 0.9978], ["Si", 0.4992, 0.9999, 0.9996], ["Si", 0.6676, 0.3277, 0.0005], ["Si", 0.8383, 0.6665, 0.9982], ["Si", 0.8303, 0.1626, 0.9987], ["C", 0.1688, 0.6661, 0.013], ["C", 0.3329, 0.9986, 0.0138], ["C", 0.1657, 0.168, 0.0137], ["C", 0.3387, 0.5018, 0.0134], ["C", 0.5008, 0.832, 0.0125], ["C", 0.5023, 0.3316, 0.0142], ["C", 0.6702, 0.6657, 0.0125], ["C", 0.8332, 0.9978, 0.0127], ["C", 0.6674, 0.163, 0.0143], ["C", 0.8336, 0.4997, 0.0144], ["C", 0.0026, 0.8339, 0.0127], ["C", 0.0, 0.3304, 0.0132], ["Si", 0.1678, 0.6674, 0.0563], ["Si", 0.333, 0.9999, 0.0556], ["Si", 0.1665, 0.1669, 0.0555], ["Si", 0.3352, 0.5005, 0.0553], ["Si", 0.5006, 0.8327, 0.055], ["Si", 0.5, 0.3327, 0.0557], ["Si", 0.6675, 0.667, 0.055], ["Si", 0.8325, 0.999, 0.0551], ["Si", 0.6662, 0.165, 0.0559], ["Si", 0.8326, 0.5003, 0.0568], ["Si", 0.0005, 0.8342, 0.0551], ["Si", 0.9996, 0.3317, 0.0565], ["C", 0.1667, 0.5, 0.0699], ["C", 0.3333, 0.8333, 0.0699], ["C", 0.1667, 1.0, 0.0699], ["C", 0.3333, 0.3333, 0.0699], ["C", 0.5, 0.6667, 0.0699], ["C", 0.5, 0.1667, 0.0699], ["C", 0.6667, 0.5, 0.0699], ["C", 0.8333, 0.8333, 0.0699], ["C", 0.6667, 1.0, 0.0699], ["C", 0.8333, 0.3333, 0.0699], ["C", 0.0, 0.6667, 0.0699], ["C", 0.0, 0.1667, 0.0699], ["Si", 0.1667, 0.5, 0.112], ["Si", 0.3333, 0.8333, 0.112], ["Si", 0.1667, 1.0, 0.112], ["Si", 0.3333, 0.3333, 0.112], ["Si", 0.5, 0.6667, 0.112], ["Si", 0.5, 0.1667, 0.112], ["Si", 0.6667, 0.5, 0.112], ["Si", 0.8333, 0.8333, 0.112], ["Si", 0.6667, 1.0, 0.112], ["Si", 0.8333, 0.3333, 0.112], ["Si", 0.0, 0.6667, 0.112], ["Si", 0.0, 0.1667, 0.112], ["C", 0.1667, 0.6667, 0.126], ["C", 0.3333, 0.0, 0.126], ["C", 0.1667, 0.1667, 0.126], ["C", 0.3333, 0.5, 0.126], ["C", 0.5, 0.8333, 0.126], ["C", 0.5, 0.3333, 0.126], ["C", 0.6667, 0.6667, 0.126], ["C", 0.8333, 0.0, 0.126], ["C", 0.6667, 0.1667, 0.126], ["C", 0.8333, 0.5, 0.126], ["C", 0.0, 0.8333, 0.126], ["C", 0.0, 0.3333, 0.126], ["Si", 0.1667, 0.6667, 0.168], ["Si", 0.3333, 0.0, 0.168], ["Si", 0.1667, 0.1667, 0.168], ["Si", 0.3333, 0.5, 0.168], ["Si", 0.5, 0.8333, 0.168], ["Si", 0.5, 0.3333, 0.168], ["Si", 0.6667, 0.6667, 0.168], ["Si", 0.8333, 0.0, 0.168], ["Si", 0.6667, 0.1667, 0.168], ["Si", 0.8333, 0.5, 0.168], ["Si", 0.0, 0.8333, 0.168], ["Si", 0.0, 0.3333, 0.168], ["C", 1.0, 0.5, 0.1818], ["C", 0.1667, 0.8333, 0.1818], ["C", 0.0, 0.0, 0.1818], ["C", 0.1667, 0.3333, 0.1818], ["C", 0.3333, 0.6667, 0.1818], ["C", 0.3333, 0.1667, 0.1818], ["C", 0.5, 0.5, 0.1818], ["C", 0.6667, 0.8333, 0.1818], ["C", 0.5, 1.0, 0.1818], ["C", 0.6667, 0.3333, 0.1818], ["C", 0.8333, 0.6667, 0.1818], ["C", 0.8333, 0.1667, 0.1818], ["Si", 1.0, 0.5, 0.2239], ["Si", 0.1667, 0.8333, 0.2239], ["Si", 0.0, 0.0, 0.2239], ["Si", 0.1667, 0.3333, 0.2239], ["Si", 0.3333, 0.6667, 0.2239], ["Si", 0.3333, 0.1667, 0.2239], ["Si", 0.5, 0.5, 0.2239], ["Si", 0.6667, 0.8333, 0.2239], ["Si", 0.5, 1.0, 0.2239], ["Si", 0.6667, 0.3333, 0.2239], ["Si", 0.8333, 0.6667, 0.2239], ["Si", 0.8333, 0.1667, 0.2239], ["C", 0.1667, 0.6667, 0.238], ["C", 0.3333, 0.0, 0.238], ["C", 0.1667, 0.1667, 0.238], ["C", 0.3333, 0.5, 0.238], ["C", 0.5, 0.8333, 0.238], ["C", 0.5, 0.3333, 0.238], ["C", 0.6667, 0.6667, 0.238], ["C", 0.8333, 0.0, 0.238], ["C", 0.6667, 0.1667, 0.238], ["C", 0.8333, 0.5, 0.238], ["C", 0.0, 0.8333, 0.238], ["C", 0.0, 0.3333, 0.238], ["H", 0.1667, 0.6667, 0.2618], ["H", 0.3333, 0.0, 0.2618], ["H", 0.1667, 0.1667, 0.2618], ["H", 0.3333, 0.5, 0.2618], ["H", 0.5, 0.8333, 0.2618], ["H", 0.5, 0.3333, 0.2618], ["H", 0.6667, 0.6667, 0.2618], ["H", 0.8333, 0.0, 0.2618], ["H", 0.6667, 0.1667, 0.2618], ["H", 0.8333, 0.5, 0.2618], ["H", 0.0, 0.8333, 0.2618], ["H", 0.0, 0.3333, 0.2618], ["Ho", 0.0854, 0.662, 0.925], ["Ho", 0.245, 0.7705, 0.7407], ["O", 0.6649, 0.3358, 0.645], ["O", 0.1128, 0.8431, 0.7113], ["Ho", 0.8601, 0.8214, 0.9288], ["O", 0.4972, 0.4936, 0.6471], ["O", 0.5009, 0.2856, 0.7004], ["O", 0.8134, 0.9728, 0.8209], ["Ho", 0.6458, 0.9861, 0.9313], ["Ho", 0.5758, 0.948, 0.6813], ["Ho", 0.0638, 0.9811, 0.7393], ["O", 0.1919, 0.1448, 0.7023], ["Ho", 0.8336, 0.4322, 0.8597], ["Ga", 0.0742, 0.9088, 0.8696], ["Ho", 0.7029, 0.42, 0.7253], ["O", 0.6438, 0.6673, 0.8159], ["O", 0.6083, 0.7812, 0.7045], ["O", 0.8751, 0.5101, 0.9061], ["Ho", 0.7846, 0.7985, 0.6747], ["O", 0.4604, 0.8711, 0.8406], ["O", 0.0459, 0.0086, 0.7899], ["O", 0.6649, 0.826, 0.9605], ["O", 0.5765, 0.5502, 0.751], ["O", 0.4673, 0.2471, 0.9097], ["Ga", 0.2412, 0.3981, 0.8032], ["O", 0.1492, 0.1059, 0.8672], ["O", 0.0989, 0.8585, 0.9075], ["O", 0.2545, 0.664, 0.896], ["O", 0.6241, 0.4491, 0.8566], ["O", 0.4982, 0.0053, 0.9632], ["O", 0.6861, 0.3285, 0.9654], ["O", 0.4741, 0.9879, 0.9029], ["Ho", 0.9141, 0.1064, 0.8637], ["O", 0.157, 0.3091, 0.6459], ["O", 0.4052, 0.9421, 0.7109], ["O", 0.9154, 0.723, 0.7674], ["O", 0.8147, 0.1586, 0.647], ["O", 0.5111, 0.4917, 0.9626], ["O", 0.1732, 0.3537, 0.9633], ["Ho", 0.2671, 0.0661, 0.804], ["O", 0.8502, 0.4244, 0.6944], ["Ho", 0.0445, 0.3933, 0.74], ["Ga", 0.4805, 0.6443, 0.7308], ["Ga", 0.5879, 0.0828, 0.8318], ["O", 0.3515, 0.3153, 0.8146], ["O", 0.7539, 0.8652, 0.7604], ["O", 0.1503, 0.5915, 0.7084], ["Ho", 0.2403, 0.5035, 0.6742], ["O", 0.4775, 0.0068, 0.6468], ["O", 0.0165, 0.4932, 0.6463], ["Ho", 0.0189, 0.1938, 0.9352], ["Ho", 0.6567, 0.4348, 0.93], ["O", 0.2249, 0.3817, 0.763], ["O", 0.4329, 0.742, 0.7574], ["Ho", 0.3405, 0.0331, 0.9335], ["O", 0.2822, 0.0929, 0.7544], ["O", 0.9414, 0.1618, 0.7573], ["O", 0.9024, 0.9901, 0.7048], ["Ho", 0.8869, 0.8033, 0.8145], ["Ho", 0.5732, 0.8174, 0.7978], ["Ga", 0.5092, 0.3387, 0.6616], ["Ho", 0.3963, 0.2762, 0.8684], ["O", 0.3903, 0.4771, 0.8837], ["O", 0.1151, 0.6028, 0.7763], ["O", 0.3167, 0.5765, 0.8221], ["O", 0.871, 0.8159, 0.865], ["O", 0.3202, 0.9047, 0.7836], ["O", 0.8457, 0.6686, 0.6468], ["Ho", 0.1901, 0.4726, 0.8661], ["O", 0.1235, 0.862, 0.8327], ["O", 0.7549, 0.1909, 0.8541], ["O", 0.1752, 0.8263, 0.9621], ["O", 0.3603, 0.4845, 0.7093], ["O", 0.6607, 0.8505, 0.6455], ["O", 0.3425, 0.1782, 0.6452], ["Ho", 0.6221, 0.6504, 0.8678], ["O", 0.8329, 0.1591, 0.9619], ["O", 0.6668, 0.6318, 0.9136], ["O", 0.9897, 0.9976, 0.648], ["Ga", 0.9517, 0.1159, 0.7963], ["O", 0.5539, 0.2984, 0.7639], ["Ho", 0.9999, 0.6529, 0.6807], ["O", 0.803, 0.6529, 0.7093], ["Ga", 0.7942, 0.0201, 0.7343], ["O", 0.4729, 0.1663, 0.8316], ["O", 0.8264, 0.5382, 0.8144], ["O", 0.8477, 0.0103, 0.9088], ["Ga", 0.7603, 0.7083, 0.7454], ["O", 0.3455, 0.6848, 0.6463], ["Ga", 0.8913, 0.3221, 0.6691], ["Ho", 0.2884, 0.0092, 0.6805], ["O", 0.0205, 0.2934, 0.6938], ["O", 0.3238, 0.1671, 0.9647], ["Ga", 0.9257, 0.5554, 0.7806], ["O", 0.6226, 0.0456, 0.7928], ["O", 0.684, 0.0921, 0.7209], ["O", 0.0597, 0.2714, 0.8223], ["O", 0.5573, 0.7868, 0.8978], ["Ga", 0.4236, 0.8272, 0.8815], ["Ho", 0.5863, 0.4339, 0.8059], ["Ho", 0.4437, 0.5965, 0.9301], ["O", 0.3303, 0.6627, 0.9615], ["Ga", 0.0554, 0.1496, 0.6768], ["O", 0.0578, 0.5549, 0.8476], ["Ho", 0.3633, 0.3115, 0.7367], ["Ho", 0.2204, 0.7219, 0.8179], ["O", 0.033, 0.2981, 0.8921], ["Ho", 0.5149, 0.0797, 0.7552], ["O", 0.9964, 0.0012, 0.9617], ["O", 0.159, 0.8316, 0.6479], ["O", 0.854, 0.4036, 0.7554], ["O", 0.8495, 0.6599, 0.9619]]}, "definitions": "The barrier for holes is the channel's valence edge less the insulator's, and that for electrons is the insulator's conduction edge less the channel's. By our own rule, the glass's valence edge passes over one filled level for every 20 anions, which in oxides usually puts it 0.2 to 0.7 eV under the highest, and with nitrogen can put it further. Its conduction edge passes over up to as many empty levels that are spread over fewer than ten atoms.", "run_times": ["r²SCAN and HSE06 on the channel's crystal in our DFT code (8 atoms): 8 s on 16 vCPUs (Intel Xeon).", "melt, quench and vibrations of the glass with PET-MAD, 6 runs (100 atoms): 2,254 to 2,942 s each on 4 vCPUs (AMD EPYC).", "r²SCAN relaxation of the glass in our DFT code, 6 runs (100 atoms): 134 to 312 s each on 16 vCPUs (AMD EPYC, Intel Xeon).", "levels of the glass in our DFT code, once with HSE06 and twice with dielectric-dependent PBE0, 6 runs (100 atoms): 242 to 301 s each on 16 vCPUs (AMD EPYC).", "melt and quench of the insulator on the channel with PET-MAD, 10 runs (280 atoms): 813 to 2,110 s each on 16 vCPUs (AMD EPYC, Intel Xeon).", "r²SCAN relaxation of the stack in our DFT code, 10 runs (376 atoms): 216 to 503 s each on 16 vCPUs (AMD EPYC, Intel Xeon)."]}